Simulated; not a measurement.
{"formula": "YAg8", "space_group": "I4/mmm", "property": "Bader charges", "method": {"name": "r²SCAN, with Bader's analysis of the density", "program": "our DFT code", "known_error": "In our tests on over 100 crystals, our DFT code's and VASP's mean charges of an element differed by 0.01 e in the median, and by about 0.3 e at most, in perchlorates, where our DFT code's match a calculation with all the electrons."}, "notes": ["Sites are numbered by element in the order of the structure's list, and are given only where an element's atoms differ by 0.05 e or more.", "A Bader charge is not an oxidation state: in a salt it's usually smaller, and in an alloy it also counts how the atoms share the space.", "Our own script averages the atoms' charges, and gives any maximum of the density on a bond between two like atoms of a non-metal or metalloid to those atoms.", "Electrons between the atoms, as in an electride, count as an atom's unless the density has a maximum there."], "values": {"mean_charges_e": {"Y": 1.75, "Ag": -0.22}, "charges_of_unlike_sites_e": {"Ag1": -0.3, "Ag2": -0.14}, "mean_basin_volumes_Å3": {"Y": 14.7, "Ag": 19.1}}, "structure": {"cell": {"a": 8.81, "c": 4.31}, "sites": [["Y", "2a", 0, 0, 0], ["Ag", "8h", 0.3277, 0.3277, 0], ["Ag", "8i", 0.3388, 0, 0]], "relaxed_in": "r²SCAN", "starting_structure": "a calculated one from the Alexandria database"}, "ground_state": {"method": "r²SCAN", "program": "our DFT code", "energy_above_hull_meV_per_atom": 77, "magnetic_order": "none"}, "run_times": {"this_property": ["Our DFT code, r²SCAN single point with Bader charges (9 atoms, 648 k-points): 40 s on 4 vCPUs (Intel Xeon)."]}}